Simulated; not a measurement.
{"formula": "ScRuP", "space_group": "P-62m", "property": "surface energy and work function", "of": {"face": "(0 0 0 1)", "terminations": ["Sc3P, with Ru3P2 at 1.81 Å beneath it as cut", "Ru3P2, with Sc3P at 1.81 Å beneath it as cut"]}, "method": {"name": "r²SCAN on a slab", "program": "dft", "known_error": "In our r²SCAN tests, work functions were 0.2 eV too low on average and up to 0.7 (37 faces of 16 crystals), and five elements' mean surface energies within 21% of measurement; compounds' are untested."}, "notes": ["The surface stress is rough: in our test on one face of a metal, it went from 0.8 to 1.9 N/m with the mesh and the thickness.", "The cut breaks 24.3 Sc–Ru (2.90 to 2.95 Å), 16.2 Sc–P (2.68 Å) and 8.1 Ru–P (2.41 Å) bonds per nm², for the two new faces together.", "The slab's two sides differ, so its energy and stress are their means, and any pair of numbers is in the order of the terminations.", "The slab is bare and stoichiometric. A learned potential (PET-OMat) chose its cut and starting positions, from which r²SCAN relaxed it, with its middle held. A reconstruction may have been missed, and no other thickness was tried."], "values": {"mean_surface_energy_J_per_m2": 2.48, "work_function_eV": [3.88, 5.08], "mean_tensile_surface_stress_averaged_over_directions_N_per_m": 1.4, "outer_atoms_move_out_from_slab_middle_A": [{"Sc": -0.03, "P": 0.02}, {"Ru": -0.3, "P": 0.1}]}, "structure": {"cell": {"a": 6.54, "c": 3.618}, "sites": [["Sc", "3f", 0.41, 0, 0], ["Ru", "3g", 0.7569, 0, 0.5], ["P", "1a", 0, 0, 0], ["P", "2d", "1/3", "2/3", 0.5]], "relaxed_in": "r²SCAN", "starting_structure": "a calculated one from the Materials Project", "slab": {"atoms": 27, "thickness_A": 10.9, "surface_cell": {"a": 6.54, "b": 6.54, "gamma": 120.0}}}, "ground_state": {"method": "r²SCAN", "program": "dft", "energy_above_hull_meV_per_atom": 0, "magnetic_order": "none"}, "run_times": {"this_property": ["The learned potential PET-OMat, first guess at the structure, which DFT may not use (9 atoms): 10 s on 4 vCPUs (Intel Xeon).", "The learned potential PET-OMat, screening and relaxations of candidate slabs, 3 runs (at most 112 atoms): from 40 s (1 face) to 3.5 min (11 faces) on 16 vCPUs (AMD EPYC), summing to 5.1 min.", "r²SCAN relaxation in a fixed cell, 3 runs (cell with vacuum): from 57 s (27 atoms, 36 k-points, 5 steps) to 91 s (45 atoms, 25 k-points, 6 steps) on 16 vCPUs (AMD EPYC), summing to 3.5 min.", "r²SCAN single point, 3 runs (cell with vacuum): from 35 s (27 atoms, 81 k-points) to 86 s (45 atoms, 64 k-points) on 16 vCPUs (AMD EPYC), summing to 3.0 min.", "r²SCAN single point, 3 runs (9 atoms): from 29 s (1,458 k-points) to 1.9 min (1,620 k-points) on 4 vCPUs (AMD EPYC), summing to 4.1 min.", "Together these used 3.4 vCPU-hours.", "These runs were for 3 cuts of its faces together."]}}